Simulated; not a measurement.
{"series": "HfO2 with 4 Y on cation sites, 2 X on cation sites and 2 anion vacancies, in a cell of 32 formula units, stress-free", "what_changes": "the element X", "about": "These values are gathered from the members' own records, and the series may have further members that aren't given here. A pair of members is compared in the methods that have both. The methods disagree on it if two put it in opposite orders, each by more than any stated margin, and it's otherwise too close to tell if one is within that margin. Signs are counted likewise. A percentage is null where the mean size is within the margin. Agreement between methods doesn't show that they're right.", "quantities": [{"quantity": "the monoclinic (P2₁/c) phase's energy over the polar phase's, in meV per formula unit"}, {"quantity": "the tetragonal (P4₂/nmc) phase's energy over the polar phase's, in meV per formula unit"}, {"quantity": "the polar phase's gap, in eV", "methods_and_checks": ["DFT, from structures that the learned potential PET-MAD proposed. Each semilocal functional has its own relaxations, and any other method is a single point on those of r²SCAN+rVV10. The gap counts a defect's level. The nearest checks against measurements follow. The HSE06 gap, against a film of Hf0.5Zr0.5O2: 6% too high on 1 value (mark 10%). This met our marks."], "agreement": {"margin": 0.03, "all methods": {"on_each_pair's_order": {"agree": 6, "disagree": 0}}, "r²SCAN against r²SCAN+rVV10": {"on_each_pair's_order": {"agree": 6, "disagree": 0}, "mean_difference": 0.05, "mean_absolute_difference_as_percent_of_the_mean_size": 1.8}, "PBEsol against r²SCAN+rVV10": {"on_each_pair's_order": {"agree": 6, "disagree": 0}, "mean_difference": -0.423, "mean_absolute_difference_as_percent_of_the_mean_size": 12.0}, "LDA against r²SCAN+rVV10": {"on_each_pair's_order": {"agree": 6, "disagree": 0}, "mean_difference": -0.41, "mean_absolute_difference_as_percent_of_the_mean_size": 11.6}, "HSE06 against r²SCAN+rVV10": {"on_each_pair's_order": {"agree": 6, "disagree": 0}, "mean_difference": 1.23, "mean_absolute_difference_as_percent_of_the_mean_size": 35.0}}}, {"quantity": "the barrier to uniform reversal across the cation planes, in meV per formula unit"}, {"quantity": "the barrier on the lowest free path found, in meV per formula unit"}, {"quantity": "the polarisation that reverses across the cation planes, in μC/cm²", "methods_and_checks": ["DFT, from structures that the learned potential PET-MAD proposed. Each semilocal functional has its own relaxations, and any other method is a single point on those of r²SCAN+rVV10. The nearest checks against measurements follow, for r²SCAN+rVV10. The polarisation by the tetragonal route, against spontaneous ones inferred from Y-doped HfO2 films: 12% off on 3 values (mark 20%). This met our marks. That polarisation, against √3 times the remanent one of (111) HfO2 films with Ce, Y or Zr: 2.1 times as large on 5 values (mark 20%); the changes are 46% off; 2 of 2 go the right way. This missed our marks. A remanent value counts only the part of a film that is polar and switches."], "agreement": {"margin": 0.3, "all methods": {"on_each_pair's_order": {"agree": 3, "disagree": 0}}, "r²SCAN against r²SCAN+rVV10": {"on_each_pair's_order": {"agree": 3, "disagree": 0}, "mean_difference": 1.1, "mean_absolute_difference_as_percent_of_the_mean_size": 1.5}, "PBEsol against r²SCAN+rVV10": {"on_each_pair's_order": {"agree": 3, "disagree": 0}, "mean_difference": -0.233, "mean_absolute_difference_as_percent_of_the_mean_size": 0.3}, "LDA against r²SCAN+rVV10": {"on_each_pair's_order": {"agree": 1, "disagree": 0}, "mean_difference": -0.05, "mean_absolute_difference_as_percent_of_the_mean_size": 0.5}}}]}